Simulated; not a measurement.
{"formula": "TiTaNb2", "space_group": "P4/mmm", "property": "magnetic ground state among collinear orders", "method": {"name": "r²SCAN", "program": "dft", "known_error": "On metals with no moment on V to Ni or in an f shell in our tests, it told rightly whether a magnet has a net moment or is an antiferromagnet in 4 of 7, gave moments to 7 of 18 that have no magnetic order, and made weak magnets' moments several times too large. Its competing phases and elements may have used any of our builds. Put on one zero, their energies agreed within 0.13 meV per atom in nine of ten, but about one magnetic run in fifty ended in another state."}, "notes": ["The moments are spins alone, and a site's is that within a sphere whose radius is about 0.4 of its atom's shortest bond.", "The values with spin–orbit coupling rest on a further run, with no atom moved and the spins started along c. All the others leave it out."], "caution": "Some of these results are doubtful; see the notes after them.", "values": {"magnetic_order": "antiferromagnetic", "kind_of_order_is_decided_in_this_method": false, "net_moment_μB_per_formula_unit": 0.0, "site_moments_μB": {"Ti": [0.46, -0.46], "Ta": [0.12, -0.12]}, "with_spin_orbit": {"sizes_of_spin_moments_μB": {"Ti": 0.38}}, "without_it_on_the_same_k_points": {"sizes_of_spin_moments_μB": {"Ti": 0.42}}, "list_of_orders": [{"order": "parallel spins (0.2 μB on Nb)", "energy_meV_per_magnetic_atom": -15.4}, {"order": "the ground state's order (spins opposed in all of the Ti–Ti pairs at 3.30 Å)", "energy_meV_per_magnetic_atom": -4.7}, {"order": "no moments", "energy_meV_per_magnetic_atom": 0}]}, "structure": {"cell": {"a": 4.658, "c": 3.28}, "sites": [["Ti", "1a", 0, 0, 0], ["Ta", "1c", 0.5, 0.5, 0], ["Nb", "2e", 0, 0.5, 0.5]], "relaxed_in": "r²SCAN", "starting_structure": "a calculated one from the Alexandria database"}, "ground_state": {"method": "r²SCAN", "program": "dft", "energy_above_hull_meV_per_atom": 53}, "notes_on_the_results": {"notes": ["By their coarse meshes of k-points, the list's energies can be several meV off.", "The magnetic order is undecided, since the runs disagree on how the lowest states rank. One of them has a net moment of 1.1 μB per formula unit, and the values are for another. Spins are opposed in all of the Ti–Ti pairs at 3.28 Å and in none at 4.66 Å. The spins form alternating (001) layers, 3.3 Å apart. DFT often gives a metal weak moments that the real one lacks, so this one's may not be real.", "This is the lowest state found from eight collinear starts. The list's distances and energies, per Ti, are from rougher runs with fewer k-points, on the structure relaxed from parallel spins. With the two compared states relaxed and with the full k-points, this state lies 1.5 meV per Ti below parallel spins."]}}